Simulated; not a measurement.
{"formula": "KBeAs", "space_group": "Pnma", "property": "band gap", "method": {"name": "HSE06, without phonons or spin–orbit coupling, but for the values that name the coupling", "program": "dft", "known_error": "In our tests on 150 semiconductors to which it gave 1 to 4 eV, HSE06 missed the measured gap by 0.3 eV on average, and was up to about 1 eV too narrow in ionic ones."}, "values": {"band_gap_eV": 2.29, "gap_type": "direct", "valence_top_at": "Γ", "conduction_bottom_at": "Γ", "least_direct_gap_eV": 2.29, "band_gap_with_spin_orbit_eV": 2.28}, "structure": {"cell": {"a": 6.147, "b": 3.826, "c": 12.464}, "sites": [["K", "4c", 0.0986, 0.25, 0.1592], ["Be", "4c", 0.0657, 0.25, 0.4662], ["As", "4c", 0.3511, 0.25, 0.8885]], "relaxed_in": "r²SCAN", "starting_structure": "a calculated one from the Open Quantum Materials Database"}, "ground_state": {"method": "r²SCAN", "program": "dft", "energy_above_hull_meV_per_atom": 0, "band_gap_eV": 2.08, "magnetic_order": "none"}, "notes_on_the_results": {"notes": ["The gap with spin–orbit coupling is HSE06's, less the 0.01 eV that the coupling takes from the gap in r²SCAN on this structure."]}, "run_times": {"this_property": ["HSE06 single point with band energies (12 atoms, 30 k-points, bands at 8 k-points): 20 s on 16 vCPUs (Intel Xeon).", "r²SCAN+SOC single point with band energies (12 atoms, 30 k-points, with a search for the band edges over many further k-points): 9 s on 16 vCPUs (AMD EPYC).", "Together these used 7.7 vCPU-minutes.", "Of these, the runs added for a study of the band edges with spin–orbit coupling (methods run: r²SCAN+SOC) used 2.4 vCPU-minutes.", "A calculation may also rest on runs that weren't added for it."]}}